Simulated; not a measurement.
{"material": "amorphous Si₆₃Al₃₇ oxynitride with 17% N", "family": "silicate glasses and oxynitrides", "design": {"base": "Si", "second": "Al", "second_percent": 37, "third": null, "third_percent": 0, "fourth": null, "fourth_percent": 0, "nitrogen": 17}, "nominal_atomic_percent": {"Al": 13.84, "N": 10.64, "O": 51.95, "Si": 23.57}, "method": "The learned potential PET-MAD-S 1.6 cooled 6 melts of about 101 atoms (starting temperature 3700 to 4400 K) at 80 to 96 K/ps, with its pressure corrected to DFT's, to 45% of their starting temperature, and then to 300 K in a few ps. r²SCAN+rVV10 then relaxed each glass's atoms and volume at 0 K. Springs kept the hot anions from pairing. So fast a quench leaves more disorder than a real glass has, and the composition may really crystallise or unmix. VASP then calculated the cells in r²SCAN+rVV10 at one k-point, without spin. A cell counts as relaxed if no force is over 0.15 eV/Å. A learned potential proposes how the ions follow a strain or a field, and directions in which it slides are pinned. That can leave one cell's modulus a fifth too high. The moduli are Voigt's averages, an upper bound. Neighbours are counted within 1.32 times the cation's usual distance to its three nearest anions, and their means are over the cations. The mean bond length averages each kind of bond's median. The formation energy is from the elements' crystals and molecules, whose runs had their own cutoff and k-meshes, with no correction. The electrons' responses are plain r²SCAN's. The spectrum is of independent electrons on a finer mesh, with the empty bands raised by HSE06's shift. Tauc's line is fitted where α is 30,000 to 200,000 per cm, and no gap is given where it ends well below the cells' lowest transitions. The index is at 633 nm, from ε∞ in a finite field, with that spectrum's dispersion.", "check_against_measurements": {"summary": "Against measurements on dense films and bulk glasses of oxides and oxynitrides, this method's mean error, and its root-mean-square error in a change, were: density 1% low and 5% (45 cases); Young's modulus 18% low and 21% (29 cases); index 1% high and 3% (34 cases); dielectric constant κ 3% low and 37% (76 cases); Tauc gap 13% low and 23% (31 cases, and 1 with no value). Over amorphous materials of all sorts, they were 1% high and 2% for 50 bond lengths, and 1% high and 13% for 53 coordination numbers. No formation energy or thermal conductivity was compared.", "properties": {"density": {"bar": "met", "least_change_taken_as_resolved": "12%"}, "Young's modulus": {"bar": "missed, with an error in a change of 21% (23% among films), against a bar of 11% and 64% for predicting no change", "least_change_taken_as_resolved": "26%"}, "refractive index": {"bar": "missed, with an error in a change of 4.1% among films, against a bar of 3.5% and 19% for predicting no change", "least_change_taken_as_resolved": "7%"}, "dielectric constant κ": {"bar": "missed, with an error in a change of 37% (45% among films), against a bar of 15% and 90% for predicting no change", "least_change_taken_as_resolved": "57%"}, "Tauc gap": {"bar": "missed, with an error in a change of 23%, against a bar of 9% and 39% for predicting no change", "least_change_taken_as_resolved": "26%"}, "mean bond length": {"bar": "missed, with an error in a change of 2.7% among films, against a bar of 2% and 22% for predicting no change", "least_change_taken_as_resolved": "4%"}, "mean coordination number": {"bar": "missed, with an error in a change of 13% (15% among films), against a bar of 10% and 69% for predicting no change", "least_change_taken_as_resolved": "17%"}}}, "density_g_per_cm3": {"mean": 2.637, "standard_error": 0.042, "cells": 6}, "youngs_modulus_gpa": {"mean": 107.584, "standard_error": 4.061, "cells": 6}, "refractive_index": {"mean": 1.621, "standard_error": 0.011, "cells": 4}, "static_dielectric_constant": {"mean": 5.943, "standard_error": 0.447, "cells": 4}, "tauc_gap_ev": {"mean": 5.792, "standard_error": 0.139, "cells": 4}, "mean_coordination": {"mean": 4.053, "standard_error": 0.012, "cells": 6}, "mean_bond_length_angstrom": {"mean": 1.707, "standard_error": 0.003, "cells": 6}, "formation_energy_ev_per_atom": {"mean": -2.642, "standard_error": 0.015, "cells": 6}, "reuss_lower_bound_on_youngs_modulus_gpa": 100.018, "neighbours": {"Al": {"N": {"number": 0.81, "median_distance_angstrom": 1.857}, "O": {"number": 3.345, "median_distance_angstrom": 1.795}}, "N": {"Al": {"number": 1.062, "median_distance_angstrom": 1.857}, "Si": {"number": 2.0, "median_distance_angstrom": 1.711}}, "O": {"Al": {"number": 0.895, "median_distance_angstrom": 1.795}, "Si": {"number": 1.398, "median_distance_angstrom": 1.626}}, "Si": {"N": {"number": 0.901, "median_distance_angstrom": 1.711}, "O": {"number": 3.092, "median_distance_angstrom": 1.626}}}, "spectrum": {"note": "Near and below the gap it includes the defect states that so fast a quench leaves.", "photon_energy_ev": [4.8, 5.3, 5.8, 6.3, 6.8, 7.3, 7.8, 8.3, 8.8], "epsilon_2": [0.003, 0.014, 0.058, 0.102, 0.202, 0.41, 0.628, 0.898, 1.216]}, "notes_on_the_results": {"remarks": ["HSE06's highest filled and lowest empty levels at Γ, which may be a defect's, lie 5.02, 4.88, 4.38, 5.09 eV apart in the cells. It puts the six levels on each side of the gap 1.01 eV further apart, on average, than r²SCAN does.", "Tauc's line is fitted to the cells' mean r²SCAN spectrum of independent electrons, raised by that much, where α is 30,000 to 200,000 cm⁻¹. α first reaches 10,000 cm⁻¹ at 5.85 eV and 100,000 cm⁻¹ at 7.60 eV.", "The cells' own indices are 1.651, 1.599, 1.617, 1.617, and those cells' mean density is 2.611 g/cm³."]}, "run_times": ["melt and quench on the learned potential PET-MAD-S 1.6 (with VASP's single points, to correct its pressure), 6 runs (99 to 104 atoms): 7,264 to 8,167 s each on 4 vCPUs (AMD EPYC).", "r²SCAN+rVV10 relaxation in VASP, 6 runs (99 to 104 atoms): 164 to 394 s each on 16 vCPUs (AMD EPYC, Intel Xeon).", "r²SCAN response to a field in VASP, 4 runs (99 to 104 atoms): 750 to 1,029 s each on 16 vCPUs (AMD EPYC, Intel Xeon).", "r²SCAN+rVV10 force constants in VASP, 4 runs (99 to 104 atoms): 343 to 739 s each on 16 vCPUs (AMD EPYC, Intel Xeon).", "r²SCAN+rVV10 elastic constants in VASP, 6 runs (99 to 104 atoms): 560 to 1,049 s each on 16 vCPUs (AMD EPYC, Intel Xeon).", "HSE06 levels in VASP, 4 runs (99 to 104 atoms): 120 to 138 s each on 16 vCPUs (AMD EPYC, Intel Xeon).", "r²SCAN optical spectrum in VASP, 4 runs (99 to 104 atoms): 279 to 564 s each on 16 vCPUs (AMD EPYC, Intel Xeon).", "r²SCAN response to a field in VASP (again, by damped steps, as the Born charges had missed their sum rule) (104 atoms): 2,268 s on 16 vCPUs (AMD EPYC)."]}